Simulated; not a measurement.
{"formula": "Fe3Rh4Ir", "space_group": "Pmma", "property": "electric field gradients and quadrupole couplings", "method": {"name": "r²SCAN", "program": "dft", "known_error": "These runs use the DFT code's usual PAW data, as the ground state did."}, "notes": ["The gradients are for atoms at rest. Vzz is the tensor's principal value of largest size. A coupling is the size of eQVzz/h, for the isotope's tabulated quadrupole moment Q (Stone, IAEA, INDC(NDS)-0833, 2021). A site's number counts its element's sites in the structure's order.", "Spin–orbit coupling is left out, which can move the gradients at and beside Ir. In our tests it moved some heavy elements' by next to nothing, and Bi's in Bi₂Se₃ by over half.", "The gradients are those of the magnetic state, whose order, uneven filling of the orbitals or slight distortion can give a site a gradient or an asymmetry that the structure's symmetry forbids. Where it makes a site's atoms differ, the largest is given. An NQR line leaves out the hyperfine field of that order, which would split it.", "The remaining notes are on the crystal's structure and ground state.", "r²SCAN puts the magnetic metals Cr, Fe and Co too low in energy beside many of their compounds, so one that has been made can seem unstable, most of all where that element is among its competing phases.", "r²SCAN can give a metal moments that are too large, or that the real one lacks, and can choose the wrong order."], "caution": "Some of these results are doubtful; see the notes after them.", "structure": {"cell": {"a": 8.708, "b": 5.393, "c": 4.55}, "sites": [["Fe", "2a", 0, 0, 0], ["Fe", "2e", 0.25, 0, 0.3644], ["Fe", "2f", 0.25, 0.5, 0.3473], ["Rh", "4h", 0, 0.2489, 0.5], ["Rh", "4k", 0.25, 0.2475, 0.8576], ["Ir", "2b", 0, 0.5, 0]], "relaxed_in": "r²SCAN", "starting_structure": "a calculated one from the Alexandria database"}, "values": {"sites": {"Fe1": {"Vzz_1e21_V_per_m2": 2.66, "asymmetry": 0.58}, "Fe2": {"Vzz_1e21_V_per_m2": -1.0, "asymmetry": 0.69}, "Fe3": {"Vzz_1e21_V_per_m2": 0.83, "asymmetry": 0.69}, "Rh1": {"Vzz_1e21_V_per_m2": 2.94, "asymmetry": 0.21}, "Rh2": {"Vzz_1e21_V_per_m2": 1.97, "asymmetry": 0.69}, "Ir": {"Vzz_1e21_V_per_m2": -4.45, "asymmetry": 0.64, "Vzz_axis": "at 34° to its shortest bond (to Rh)", "isotope": "191Ir", "quadrupole_coupling_size_MHz": 87.8, "highest_NQR_line_MHz": 46.9}}}, "ground_state": {"method": "r²SCAN", "program": "dft", "energy_above_hull_meV_per_atom": 78, "magnetic_order": "antiferromagnetic"}, "notes_on_the_results": {"notes": ["At Ir, a coarser mesh of k-points changes the gradient by 6%.", "By Löwdin's projections in the DFT code, Ir's d orbitals hold 7.93 electrons, and dxy + dx²−y² − (dxz + dyz)/2 − dz² is +0.01, with z along the axis of Vzz. These counts move charge from anions to cations, so they compare only between sites with like neighbours, and to about 0.03 electron. A positive imbalance makes Vzz more positive, but uneven p orbitals, which aren't counted, often outweigh it.", "The gradient at Ir is less sure than the known error says.", "At Fe1, Fe2, Fe3, Rh1 and Rh2, a coarser mesh of k-points may change the gradient by up to a quarter, or by 0.04 × 10²¹ V/m² where it is small."]}, "run_times": {"this_property": ["r²SCAN single point with electric field gradients (32 atoms, 224 k-points, spin-polarised): 95 s on 16 vCPUs (Intel Xeon).", "r²SCAN single point with electric field gradients on a coarser k-mesh as a check (32 atoms, 128 k-points, spin-polarised): 1.9 min on 16 vCPUs (Intel Xeon).", "r²SCAN single point (32 atoms, 224 k-points, spin-polarised): 4.2 min on 16 vCPUs (Intel Xeon).", "Together these used 2.0 vCPU-hours."]}}